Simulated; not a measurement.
{"formula": "AlRhO2", "space_group": "R-3m", "property": "relaxed structure and formation energy", "method": {"name": "r²SCAN", "program": "dft", "known_error": "On oxides and halides in our tests, it missed measured formation enthalpies by 0.07 eV per atom and volumes by 1% on average. Its competing phases and elements may have used any of our builds. Put on one zero, their energies agreed within 0.13 meV per atom in nine of ten, but about one magnetic run in fifty ended in another state."}, "notes": ["A learned potential took the relaxation's first steps, and DFT finished it. No distortion of lower symmetry was looked for, except any that an order of spins or orbitals brings, so the crystal may be unstable against one.", "The hull is built from a list of measured and predicted phases of these elements, in the same method. Most of those were relaxed by a learned potential and then loosely by DFT, which in a few left the potential's cell as it was.", "In our tests the cohesive energies of 22 transition metals missed by 0.4 eV per atom on average, and a compound carries its elements' errors in proportion.", "The states at the Fermi level are averaged over about 0.1 eV.", "The formation energy is relative to fcc Al, fcc Rh and O₂ molecules.", "Our list of phases has no other structure of this formula, so none was compared.", "Without a U, r²SCAN can turn an insulating oxide or halide with moments into a metal.", "r²SCAN can give a metal moments that are too large, or that the real one lacks, and can choose the wrong order."], "caution": "Some of these results are doubtful; see the notes after them.", "structure": {"cell": {"a": 2.776, "c": 18.082}, "sites": [["Al", "3a", 0, 0, 0], ["Rh", "3b", 0, 0, 0.5], ["O", "6c", 0, 0, 0.3874]], "relaxed_in": "r²SCAN", "before_relaxation": {"source": "a calculated one from the Alexandria database", "space_group": "R-3m", "cell": {"a": 2.815, "c": 18.257}, "sites": [["Al", "3a", 0, 0, 0], ["Rh", "3b", 0, 0, 0.5], ["O", "6c", 0, 0, 0.3872]]}}, "values": {"formation_energy_eV_per_atom": -2.166, "energy_above_hull_meV_per_atom": 95, "cohesive_energy_eV_per_atom": 5.84, "band_gap_eV": 0.0, "states_at_fermi_level_per_eV_per_atom": 0.48, "unenhanced_sommerfeld_coefficient_mJ_per_K2_per_mol_of_atoms": 1.13, "density_g_per_cm3": 6.68, "volume_Å3_per_atom": 10.05, "magnetic_order": "ferromagnetic", "kind_of_order_is_decided_in_this_method": false, "net_moment_μB_per_formula_unit": 0.38, "dimensions_of_bonding": 3, "is_polar": false, "nearest_neighbours_Å": {"Al–O": 1.88, "Rh–O": 2.04}, "neighbours": {"Al": "6 O at 1.88 Å [AlO₆ octahedron, angles 85 to 95°]", "Rh": "2 O at 2.04 Å (180° apart) and 6 Rh at 2.78 Å", "O": "3 Al at 1.88 Å and 1 Rh at 2.04 Å"}, "shortest_distances_of_other_pairs_Å": {"Al–Al": 2.78, "Al–Rh": 3.41}, "lowest_mixture_of_other_formulas": [{"formula": "Al2O3", "space_group": "R-3c", "share_of_atoms": 0.417, "formation_energy_eV_per_atom": -3.308, "structure_is_from": "the Materials Project"}, {"formula": "AlRhO3", "space_group": "P6_3/mmc", "share_of_atoms": 0.417, "formation_energy_eV_per_atom": -2.119, "structure_is_from": "our own calculations"}, {"formula": "Rh", "share_of_atoms": 0.167}], "energy_above_that_mixture_meV_per_atom": 95}, "notes_on_the_results": {"notes": ["Through its 6 O, Al shares edges with 6 Al. That count leaves out Rh.", "The magnetic order is undecided, since the lowest states are too close to rank with confidence."]}, "run_times": {"relaxation_and_ground_state": ["The learned potential PET-MAD, first guess at the structure, which DFT may not use (4 atoms): 28 s on 4 vCPUs (Intel Xeon).", "r²SCAN single point, 8 runs: from 3 s (4 atoms, 256 k-points, spin-polarised) to 9 s (4 atoms, 800 k-points, spin-polarised, light settings) on 4 vCPUs, summing to 48 s.", "r²SCAN single point, 2 runs (spin-polarised): 7 s (8 atoms, 2,888 k-points) and 12 s (16 atoms, 200 k-points, light settings) on 16 vCPUs.", "r²SCAN relaxation, 2 runs (4 atoms, spin-polarised, 6 steps): 6 s (1,323 k-points) and 9 s (5,776 k-points) on 16 vCPUs (AMD EPYC).", "r²SCAN single point with band energies (4 atoms, 5,776 k-points, bands at 540 k-points, spin-polarised): 8 s on 16 vCPUs (AMD EPYC).", "Together these used 16 vCPU-minutes."]}}